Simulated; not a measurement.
{"property": "capture of carriers at a defect's level", "host": "α-Al₂O₃", "formula": "Al2O3", "space_group": "R-3c", "defect": "a vacancy of Al", "symbol": "v_Al", "level": "(+1/0)", "method": "Every value is calculated by DFT, and not measured, in our plane-wave PAW DFT code. Each is under its method's name: the screened hybrid HSE06; DD-r²SCAN, which is r²SCAN with a share of 1/ε∞ = 0.322 of unscreened exact exchange; the middle-range hybrid HISS; or plain r²SCAN, whose gap is too narrow. The cell has 190 sites, on r²SCAN's lattice, with one mean-value k-point and smooth cutoffs centred on 510 eV (HSE06 and HISS) and 540 eV (DD-r²SCAN and r²SCAN). Each charge's start came from a search of many sites, shapes and spins in r²SCAN and HSE06, on an earlier build. HSE06 relaxed those starts. To find two states that a downhill path joins, one charge's structure is then given the other charge and relaxed. Each method relaxed both states at those spins, and followed each along the line through the minima, with closed shells kept unpolarised. Lower electronic states were searched for at both minima's structures, and not at the other points. The points take a looser SCF tolerance than the default, which moved a test's energy by under 0.2 meV. Where the carrier leaves its orbital on the defect, the difference of the two curves is extended as a straight line. Levels have Kumagai and Oba's correction (Phys. Rev. B 89, 195205), and count from that method's own band edges. The ions beyond the cell are added, as a second vibration that a point charge displaces, to the relaxation energies, Huang–Rhys factors, light, barriers and cross-sections. Cross-sections follow Alkauskas, Yan and Van de Walle (Phys. Rev. B 90, 075202), on each method's anharmonic curves. All take HSE06's electron–phonon coupling with the bands within 26 meV of the edge, uncorrected for the cell's charge, and a point charge's Sommerfeld factor at HSE06's harmonic mean mass. That analysis is by our own code. There is no spin–orbit coupling, dispersion term, vibrational entropy or narrowing of the gap by vibrations.", "lab_check": {"result": "This kind missed most of the marks that were set before it was compared with measurements. Only its levels passed. The figures are HSE06's, mostly for Si, Ge and GaN, and no gate oxide or silicon nitride was checked.", "levels": "Passed in HSE06 and DD-r²SCAN, and missed in the other two. 55 of 57 were found, and missed by 0.13 eV on average (10% of the gap), and by up to 0.67. DD-r²SCAN's missed by 0.13, HISS's by 0.18 and r²SCAN's by 0.28. Differences within a host missed by 0.14 eV, which is 90% of their mean size, though those over 0.2 eV had the right sign in 93% of pairs. The only three in oxides (Ga₂O₃ and ZnO) were all about 0.4 eV too shallow (34 to 71% of their depth). HSE06's gaps of GaN and AlN are 8% too narrow, and the other hybrids' 5 to 16% too wide. Oxides' gaps may be further off.", "relaxation_energies": "Missed. 20 were too large by 0.17 eV on average (53% of the measured mean), as an offset and not a factor, and the other hybrids' were larger still. In GaN about 0.07 eV of that comes from how the measured ones are defined. Changes within a host were good to 28%, and those over 0.1 eV had the right sign in 96% of pairs. Ten phonon energies were 37% too low, largely as they leave out the ions beyond the cell.", "light": "Missed. All 16 energies were too low, by 0.45 eV on average (17%; DD-r²SCAN's missed by 12% and HISS's by 11%) and by up to 1.3 in ZnO, though changes over 0.2 eV within a host all had the right sign. Ten widths in GaN were within 11% on average, but their order was unreliable.", "cross_sections": "Missed badly. 30 of 44 got a value. The 16 that release under three times their relaxation energy were off by a median factor of 10, and by up to 10⁵. The other 14 were off by a median factor of about 6,000, and by up to 10¹⁰ or more, nearly all too low, as were all 7 at attractive centres.", "barriers": "Missed. The cross-sections' own had a value for only 11, which missed by 0.02 eV on average, or as much as their size. Of the 16 classical barriers on the curves, 8 were under 0.1 eV, and the rest were 0.12 to 2.3 eV. So a high barrier or a small cross-section here doesn't show that the real capture is slow."}, "known_error": "A random sample, of 69 levels of 25 defects, was repeated in HSE06 in a cell about twice as large, at one k-point. In gaps over 2 eV the levels moved by 0.3% of the gap on average, the relaxation energies by 1.5% of their mean and the barriers by 5% of theirs. In narrower gaps those were 1.3%, 7% and 27%, the last mostly in a few cases. Cross-sections typically moved under twofold, but at worst by over 10⁵ (in Ge). By the later, fuller set of those repeats, about one in nine distances between the minima, and one in seven Huang–Rhys factors, moved by 10% or more. Searching 26 crossings in all coordinates changed their barriers by about 20% of their mean, and lowered 5 by over 0.1 eV. In a small cell, VASP's HSE06 repeated 172 sums of the two relaxation energies to 0.3% of their mean in the wider gaps, and to 0.5% in the narrower. In one more it ended in another electronic state, and was 55% higher. A barrier that rests on an extended curve is rough. Searching 61 defects again, with three times the random moves, found a lower state at 7 of their 183 stable charges (4%).", "definitions": "Q is the mass-weighted distance along the straight line from the higher charge's minimum (x = 0) to the lower's (x = 1). A charge's relaxation energy is its energy at the other's structure above its own minimum. Its phonon energy is from the cell's curvature along Q about that minimum, and its Huang–Rhys factor counts the phonons in its relaxation. A barrier on the curves is the least classical energy at which the two states meet, with the carrier at its band's edge. Tunnelling or a crossing off the line can make a real activation energy far lower, and a repulsive centre's field adds to it. Marcus's is (released − λ)²/4λ, for the mean relaxation energy λ, where the two are within twofold. A capture is inverted if it releases more than the final charge's relaxation energy. Light's energies are vertical ones, between the level and that band's edge. They're given where they lie in the gap and both charges keep the carrier on the defect, and don't show that it glows. A width is at half height, for a Gaussian. It takes one vibration along the line for all those in the cell, and so is narrower than they would give wherever soft and stiff ones both take part. A cross-section is for direct capture by many phonons alone, into one final structure, and is the coefficient over √(3kT/m), with the density-of-states mass. It leaves out capture through excited or hydrogen-like states, other vibrations, Auger capture and light, so a real one can be far larger. The carrier is taken to be in its band, though many oxides trap holes by themselves. A host's atom between the sites, with an empty site beside it, has sometimes just swung aside by about 1 Å, with its bonds whole. A small v is a vacancy.", "notes_with_values_in_HSE06_unless_they_name_another_method": ["Some of these results are doubtful; see the notes after them."], "band_gap_eV": {"HSE06": 8.11, "DD-r²SCAN": 10.15, "HISS": 9.45, "r²SCAN": 7.15}, "level_above_valence_band_eV": {"HSE06": 0.95, "DD-r²SCAN": 2.03, "HISS": 1.48, "r²SCAN": 0.27}, "distance_between_the_minima_u½Å": {"HSE06": 1.54, "DD-r²SCAN": 1.65, "HISS": 1.65, "r²SCAN": 1.15}, "longest_move_of_an_atom_Å": {"HSE06": 0.15, "DD-r²SCAN": 0.19, "HISS": 0.19, "r²SCAN": 0.11}, "part_of_each_relaxation_energy_from_ions_beyond_the_cell_eV": 0.39, "states": [{"charge": 1, "net_spin_μB": 2, "structure_in_HSE06": "A 6-fold site of Al is empty."}, {"charge": 0, "net_spin_μB": 3, "structure_in_HSE06": "A 6-fold site of Al is empty."}], "electron_capture": {"reaction": "v_Al(+1) + e⁻ → v_Al(0)", "centre": "attractive", "energy_released_eV": {"HSE06": 7.16, "DD-r²SCAN": 8.12, "HISS": 7.96, "r²SCAN": 6.88}}, "hole_capture": {"reaction": "v_Al(0) + h⁺ → v_Al(+1)", "centre": "neutral", "energy_released_eV": {"HSE06": 0.95, "DD-r²SCAN": 2.03, "HISS": 1.48, "r²SCAN": 0.27}}, "agreement_between_methods": {"the_level_lies": {"in the gap's lower half": "HSE06, DD-r²SCAN, HISS and r²SCAN"}}, "atoms_in_HSE06": {"bonds_and_near_distances_that_change_most_Å_from_+1_to_0": ["Al2–O9 1.932 → 2.074", "O6–Al1 1.990 → 1.856", "Al2–O6 1.878 → 1.757", "O6–O2 4.208 → 4.109", "O7–Al1 1.870 → 1.969", "O6–O1 3.002 → 2.907", "Al3–O6 1.869 → 1.777", "O10–Al3 1.872 → 1.962", "O4–O1 4.062 → 4.109"], "shortest_distances_between_a_vacancy's_neighbours_Å": ["O–O 2.62 → 2.67 (2.53 in the perfect crystal)", "O–O 2.66 → 2.67 (2.53 in the perfect crystal)", "O–O 2.71 → 2.67 (2.53 in the perfect crystal)", "O–O 2.80 → 2.81 (2.62 in the perfect crystal)", "O–O 2.82 → 2.82 (2.62 in the perfect crystal)", "O–O 2.86 → 2.81 (2.62 in the perfect crystal)"], "columns": "atom | place at x = 0, in Å from the defect's middle | move to x = 1, in Å | moments at x = 0 and 1, in μB | Bader charges likewise", "nearest_atoms": ["O1 | 1.02 -1.56 0.85 | 0.02 -0.01 0.01 | -0.73 0.72 | -1.04 -1.06", "O2 | 0.83 1.68 0.86 | 0.00 0.01 0.00 | 0.72 0.72 | -1.05 -1.06", "O3 | -1.88 -0.13 0.86 | 0.00 0.00 0.00 | 0.72 0.72 | -1.05 -1.06", "O4 | -0.78 1.29 -1.42 | -0.01 0.04 0.01 | 0.04 0.03 | -1.67 -1.69", "O5 | 1.50 -0.01 -1.44 | 0.04 0.03 0.02 | 0.02 0.03 | -1.67 -1.69", "O6 | -0.84 -1.38 -1.50 | 0.09 0.03 0.08 | 0.72 0.03 | -1.06 -1.69", "Al1 | 0.03 0.06 -2.57 | -0.03 -0.06 0.12 | 0.01 0.00 | 2.59 2.59", "Al2 | -2.42 -1.40 -0.49 | 0.14 0.02 -0.07 | 0.02 0.01 | 2.59 2.59", "Al3 | 0.06 -2.84 -2.23 | -0.06 0.09 0.04 | 0.01 0.00 | 2.59 2.59", "O7 | 0.93 1.39 -3.52 | 0.00 -0.01 0.02 | 0.00 0.00 | -1.72 -1.72", "O8 | 3.06 -2.62 0.84 | 0.01 -0.01 0.01 | -0.13 0.14 | -1.62 -1.62", "O9 | -3.82 -1.34 0.85 | 0.01 -0.01 0.00 | 0.13 0.14 | -1.62 -1.62", "O10 | 0.75 -4.02 -3.51 | -0.02 0.00 0.01 | 0.00 0.00 | -1.73 -1.73"]}, "host_crystal": {"primitive_cell_Å": ["-4.7596 0.0000 0.0000", "2.3798 -4.1219 0.0000", "-2.3798 1.3740 4.3321"], "supercell_matrix": [[-2, -3, -1], [0, 2, -1], [3, 0, -1]], "nearest_image_Å": 12.7, "means_over_directions_in_r²SCAN": {"optical_permittivity": 3.1, "static_permittivity": 10.1, "mean_longitudinal_optical_phonon_meV": 108}, "masses_of_one_band_and_valley_in_HSE06": {"electron": {"density_of_states": 0.38, "harmonic_mean": 0.38}, "hole": {"density_of_states": 2.1, "harmonic_mean": 0.9}}}, "notes_on_the_results": {"notes_with_values_in_HSE06_unless_they_name_another_method": ["This v_Al(+1) lies 0.15 eV above the lowest that was found at that charge, and so is metastable. The level between the two charges' lowest states is at 1.10 eV from the valence band's edge.", "v_Al(+1) has opposed moments, and may be a broken-symmetry stand-in for its true spin state.", "In the search for starts v_Al(0) had another spin within 0.1 eV, so its spin is undecided.", "In HSE06, DD-r²SCAN, HISS and r²SCAN the carrier couldn't be followed, since in HSE06 another atom's moment also reverses between the two states, so there are no curves."]}, "run_times": ["HSE06 relaxation and search for lower electronic states in our DFT code, 4 runs (189 atoms): 22 to 43 s each on one H200.", "HSE06 in our DFT code: both charges' relaxations, the points of both curves, and the searches for lower electronic states (189 atoms): 293 s on one H200.", "HSE06 relaxation of the perfect supercell, and band edges in the primitive cell, in our DFT code (190 atoms): 22 s on one H200.", "HSE06 electron–phonon couplings with the band edges in our DFT code (189 atoms): 77 s on one H200.", "DD-r²SCAN in our DFT code: both charges' relaxations, the points of both curves, and the searches for lower electronic states (189 atoms): 342 s on one H200.", "DD-r²SCAN relaxation of the perfect supercell, and band edges in the primitive cell, in our DFT code (190 atoms): 14 s on one H200.", "HISS in our DFT code: both charges' relaxations, the points of both curves, and the searches for lower electronic states (189 atoms): 285 s on one H200.", "HISS relaxation of the perfect supercell, and band edges in the primitive cell, in our DFT code (190 atoms): 28 s on one H200.", "r²SCAN in our DFT code: both charges' relaxations, the points of both curves, and the searches for lower electronic states (189 atoms): 1,105 s on 32 vCPUs (AMD EPYC).", "r²SCAN relaxation of the perfect supercell, and band edges in the primitive cell, in our DFT code (190 atoms): 12 s on 32 vCPUs (AMD EPYC)."]}